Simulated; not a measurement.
{"series": "insertion in a surface bond, as the reaction changes (crystal: 4H-SiC; face: (0001); cover of the other sites: H; at a surface Si atom)", "what_changes": "the reaction", "about": "These values are gathered from the members' own records, and the series may have further members that aren't given here. A pair of members is compared in the methods that have both. The methods disagree on it if two put it in opposite orders, each by more than any stated margin, and it's otherwise too close to tell if one is within that margin. Signs are counted likewise. A percentage is null where the mean size is within the margin. Agreement between methods doesn't show that they're right.", "quantities": [{"quantity": "the barrier from the lowest earlier minimum on the surface to the saddle, in eV", "methods_and_checks": ["Plane-wave PAW DFT on slabs in the DFT code, with no zero-point terms. A learned potential proposed the structures, r²SCAN+rVV10 converged them, and any other method is a single point on those. This sort of step hasn't been checked against measurements. Where 17 of our saddles' energies from the gas were set against experiments, mostly for small molecules on silicon and metals, r²SCAN+rVV10 was off by 0.38 eV on average (70% of their mean size), and too low in 16. On the same structures the error was 0.30 eV (55%) in rev-vdW-DF2, 0.28 eV (51%) in RPBE. RPBE has no dispersion term, so can put a state that dispersion binds, as it does a large adsorbed molecule, far too high. The methods' agreement is therefore also counted without it. A value “on a cluster” is a hybrid's on the slab, corrected to the named method on a cluster that is cut from it, and so isn't independent of that hybrid's."], "members": [{"member": "AlCH₃(g) + H* → AlH(CH₃)*", "r²SCAN+rVV10": 0.42, "CCSD(T) on a cluster": 0.7, "HSE06-D3(BJ)": 0.52, "rev-vdW-DF2": 0.49, "RPBE": 0.63, "ωB97M-V": 0.72}, {"member": "SiCl₂(g) + H* → SiHCl₂*", "r²SCAN+rVV10": 0.69, "CCSD(T) on a cluster": 0.83, "HSE06-D3(BJ)": 0.67, "rev-vdW-DF2": 0.8, "RPBE": 1.01, "ωB97M-V": 0.89}, {"member": "SiHCl(g) + H* → SiH₂Cl*", "r²SCAN+rVV10": 0.19, "CCSD(T) on a cluster": 0.24, "HSE06-D3(BJ)": 0.14, "rev-vdW-DF2": 0.25, "RPBE": 0.36, "ωB97M-V": 0.24}, {"member": "SiH₂(g) + H* → SiH₃*", "note": "A path with no barrier was found."}], "agreement": {"margin": 0.03, "all methods but CCSD(T) on a cluster and RPBE": {"on_each_member's_sign": {"agree": 3, "disagree": 0}, "on_each_pair's_order": {"agree": 3, "disagree": 0}}, "all methods": {"on_each_member's_sign": {"agree": 3, "disagree": 0}, "on_each_pair's_order": {"agree": 3, "disagree": 0}}, "HSE06-D3(BJ) against r²SCAN+rVV10": {"on_each_member's_sign": {"agree": 3, "disagree": 0}, "on_each_pair's_order": {"agree": 3, "disagree": 0}, "mean_difference": 0.01, "mean_absolute_difference_as_percent_of_the_mean_size": 13.1, "mean_absolute_difference_in_changes_between_members_as_percent_of_their_mean_size": 30.0}, "rev-vdW-DF2 against r²SCAN+rVV10": {"on_each_member's_sign": {"agree": 3, "disagree": 0}, "on_each_pair's_order": {"agree": 3, "disagree": 0}, "mean_difference": 0.08, "mean_absolute_difference_as_percent_of_the_mean_size": 18.5, "mean_absolute_difference_in_changes_between_members_as_percent_of_their_mean_size": 10.0}, "ωB97M-V against r²SCAN+rVV10": {"on_each_member's_sign": {"agree": 3, "disagree": 0}, "on_each_pair's_order": {"agree": 3, "disagree": 0}, "mean_difference": 0.183, "mean_absolute_difference_as_percent_of_the_mean_size": 42.3, "mean_absolute_difference_in_changes_between_members_as_percent_of_their_mean_size": 50.0}, "CCSD(T) on a cluster against r²SCAN+rVV10": {"on_each_member's_sign": {"agree": 3, "disagree": 0}, "on_each_pair's_order": {"agree": 3, "disagree": 0}, "mean_difference": 0.157, "mean_absolute_difference_as_percent_of_the_mean_size": 36.2, "mean_absolute_difference_in_changes_between_members_as_percent_of_their_mean_size": 46.0}, "RPBE against r²SCAN+rVV10": {"on_each_member's_sign": {"agree": 3, "disagree": 0}, "on_each_pair's_order": {"agree": 3, "disagree": 0}, "mean_difference": 0.233, "mean_absolute_difference_as_percent_of_the_mean_size": 53.8, "mean_absolute_difference_in_changes_between_members_as_percent_of_their_mean_size": 30.0}}}, {"quantity": "the largest rise on the whole way from the reactants to the products, any desorption included, in eV", "methods_and_checks": ["Plane-wave PAW DFT on slabs in the DFT code, with no zero-point terms. A learned potential proposed the structures, r²SCAN+rVV10 converged them, and any other method is a single point on those. This sort of step hasn't been checked against measurements. Where 17 of our saddles' energies from the gas were set against experiments, mostly for small molecules on silicon and metals, r²SCAN+rVV10 was off by 0.38 eV on average (70% of their mean size), and too low in 16. On the same structures the error was 0.30 eV (55%) in rev-vdW-DF2, 0.28 eV (51%) in RPBE. RPBE has no dispersion term, so can put a state that dispersion binds, as it does a large adsorbed molecule, far too high. The methods' agreement is therefore also counted without it. A value “on a cluster” is a hybrid's on the slab, corrected to the named method on a cluster that is cut from it, and so isn't independent of that hybrid's."], "members": [{"member": "AlCH₃(g) + H* → AlH(CH₃)*", "r²SCAN+rVV10": 0.42, "CCSD(T) on a cluster": 0.7, "HSE06-D3(BJ)": 0.52, "rev-vdW-DF2": 0.49, "RPBE": 0.73, "ωB97M-V": 0.72}, {"member": "SiCl₂(g) + H* → SiHCl₂*", "r²SCAN+rVV10": 0.69, "CCSD(T) on a cluster": 0.83, "HSE06-D3(BJ)": 0.67, "rev-vdW-DF2": 0.8, "RPBE": 1.18, "ωB97M-V": 0.89}, {"member": "SiHCl(g) + H* → SiH₂Cl*", "r²SCAN+rVV10": 0.19, "CCSD(T) on a cluster": 0.24, "HSE06-D3(BJ)": 0.14, "rev-vdW-DF2": 0.25, "RPBE": 0.36, "ωB97M-V": 0.24}, {"member": "SiH₂(g) + H* → SiH₃*", "note": "No saddle was found. Its own record lists a doubt.", "r²SCAN+rVV10": 0.0}], "agreement": {"margin": 0.03, "all methods but CCSD(T) on a cluster and RPBE": {"on_each_member's_sign": {"agree": 3, "disagree": 0}, "on_each_pair's_order": {"agree": 3, "disagree": 0}}, "all methods": {"on_each_member's_sign": {"agree": 3, "disagree": 0}, "on_each_pair's_order": {"agree": 3, "disagree": 0}}, "HSE06-D3(BJ) against r²SCAN+rVV10": {"on_each_member's_sign": {"agree": 3, "disagree": 0}, "on_each_pair's_order": {"agree": 3, "disagree": 0}, "mean_difference": 0.01, "mean_absolute_difference_as_percent_of_the_mean_size": 13.1, "mean_absolute_difference_in_changes_between_members_as_percent_of_their_mean_size": 30.0}, "rev-vdW-DF2 against r²SCAN+rVV10": {"on_each_member's_sign": {"agree": 3, "disagree": 0}, "on_each_pair's_order": {"agree": 3, "disagree": 0}, "mean_difference": 0.08, "mean_absolute_difference_as_percent_of_the_mean_size": 18.5, "mean_absolute_difference_in_changes_between_members_as_percent_of_their_mean_size": 10.0}, "ωB97M-V against r²SCAN+rVV10": {"on_each_member's_sign": {"agree": 3, "disagree": 0}, "on_each_pair's_order": {"agree": 3, "disagree": 0}, "mean_difference": 0.183, "mean_absolute_difference_as_percent_of_the_mean_size": 42.3, "mean_absolute_difference_in_changes_between_members_as_percent_of_their_mean_size": 50.0}, "CCSD(T) on a cluster against r²SCAN+rVV10": {"on_each_member's_sign": {"agree": 3, "disagree": 0}, "on_each_pair's_order": {"agree": 3, "disagree": 0}, "mean_difference": 0.157, "mean_absolute_difference_as_percent_of_the_mean_size": 36.2, "mean_absolute_difference_in_changes_between_members_as_percent_of_their_mean_size": 46.0}, "RPBE against r²SCAN+rVV10": {"on_each_member's_sign": {"agree": 3, "disagree": 0}, "on_each_pair's_order": {"agree": 3, "disagree": 0}, "mean_difference": 0.323, "mean_absolute_difference_as_percent_of_the_mean_size": 74.6, "mean_absolute_difference_in_changes_between_members_as_percent_of_their_mean_size": 64.0}}}, {"quantity": "the saddle's energy from the gas, in eV", "methods_and_checks": ["Plane-wave PAW DFT on slabs in the DFT code, with no zero-point terms. A learned potential proposed the structures, r²SCAN+rVV10 converged them, and any other method is a single point on those. This sort of step hasn't been checked against measurements. Where 17 of our saddles' energies from the gas were set against experiments, mostly for small molecules on silicon and metals, r²SCAN+rVV10 was off by 0.38 eV on average (70% of their mean size), and too low in 16. On the same structures the error was 0.30 eV (55%) in rev-vdW-DF2, 0.28 eV (51%) in RPBE. RPBE has no dispersion term, so can put a state that dispersion binds, as it does a large adsorbed molecule, far too high. The methods' agreement is therefore also counted without it. A value “on a cluster” is a hybrid's on the slab, corrected to the named method on a cluster that is cut from it, and so isn't independent of that hybrid's."], "members": [{"member": "AlCH₃(g) + H* → AlH(CH₃)*", "r²SCAN+rVV10": 0.19, "CCSD(T) on a cluster": 0.46, "HSE06-D3(BJ)": 0.1, "rev-vdW-DF2": 0.25, "RPBE": 0.73, "ωB97M-V": 0.47}, {"member": "SiCl₂(g) + H* → SiHCl₂*", "r²SCAN+rVV10": 0.36, "CCSD(T) on a cluster": 0.56, "HSE06-D3(BJ)": 0.15, "rev-vdW-DF2": 0.49, "RPBE": 1.18, "ωB97M-V": 0.58}, {"member": "SiHCl(g) + H* → SiH₂Cl*", "r²SCAN+rVV10": -0.28, "CCSD(T) on a cluster": -0.08, "HSE06-D3(BJ)": -0.49, "rev-vdW-DF2": -0.18, "RPBE": 0.37, "ωB97M-V": -0.11}, {"member": "SiH₂(g) + H* → SiH₃*", "note": "A path with no barrier was found."}], "agreement": {"margin": 0.03, "all methods but CCSD(T) on a cluster and RPBE": {"on_each_member's_sign": {"agree": 3, "disagree": 0}, "on_each_pair's_order": {"agree": 3, "disagree": 0}}, "all methods": {"on_each_member's_sign": {"agree": 2, "disagree": 1}, "on_each_pair's_order": {"agree": 3, "disagree": 0}}, "HSE06-D3(BJ) against r²SCAN+rVV10": {"on_each_member's_sign": {"agree": 3, "disagree": 0}, "on_each_pair's_order": {"agree": 3, "disagree": 0}, "mean_difference": -0.17, "mean_absolute_difference_as_percent_of_the_mean_size": 61.4, "mean_absolute_difference_in_changes_between_members_as_percent_of_their_mean_size": 18.8}, "rev-vdW-DF2 against r²SCAN+rVV10": {"on_each_member's_sign": {"agree": 3, "disagree": 0}, "on_each_pair's_order": {"agree": 3, "disagree": 0}, "mean_difference": 0.0967, "mean_absolute_difference_as_percent_of_the_mean_size": 34.9, "mean_absolute_difference_in_changes_between_members_as_percent_of_their_mean_size": 10.9}, "ωB97M-V against r²SCAN+rVV10": {"on_each_member's_sign": {"agree": 3, "disagree": 0}, "on_each_pair's_order": {"agree": 3, "disagree": 0}, "mean_difference": 0.223, "mean_absolute_difference_as_percent_of_the_mean_size": 80.7, "mean_absolute_difference_in_changes_between_members_as_percent_of_their_mean_size": 17.2}, "CCSD(T) on a cluster against r²SCAN+rVV10": {"on_each_member's_sign": {"agree": 3, "disagree": 0}, "on_each_pair's_order": {"agree": 3, "disagree": 0}, "mean_difference": 0.223, "mean_absolute_difference_as_percent_of_the_mean_size": 80.7, "mean_absolute_difference_in_changes_between_members_as_percent_of_their_mean_size": 10.9}, "RPBE against r²SCAN+rVV10": {"on_each_member's_sign": {"agree": 2, "disagree": 1}, "on_each_pair's_order": {"agree": 3, "disagree": 0}, "mean_difference": 0.67, "mean_absolute_difference_as_percent_of_the_mean_size": 242.2, "mean_absolute_difference_in_changes_between_members_as_percent_of_their_mean_size": 43.7}}}, {"quantity": "the adsorption energy, in eV", "methods_and_checks": ["Plane-wave PAW DFT on slabs in the DFT code, with no zero-point terms. A learned potential proposed the structures, r²SCAN+rVV10 converged them, and any other method is a single point on those. This sort of step hasn't been checked against measurements. Where 17 of our saddles' energies from the gas were set against experiments, mostly for small molecules on silicon and metals, r²SCAN+rVV10 was off by 0.38 eV on average (70% of their mean size), and too low in 16. On the same structures the error was 0.30 eV (55%) in rev-vdW-DF2, 0.28 eV (51%) in RPBE. RPBE has no dispersion term, so can put a state that dispersion binds, as it does a large adsorbed molecule, far too high. The methods' agreement is therefore also counted without it. A value “on a cluster” is a hybrid's on the slab, corrected to the named method on a cluster that is cut from it, and so isn't independent of that hybrid's."], "members": [{"member": "AlCH₃(g) + H* → AlH(CH₃)*", "r²SCAN+rVV10": -0.23, "CCSD(T) on a cluster": -0.24, "HSE06-D3(BJ)": -0.42, "rev-vdW-DF2": -0.23, "RPBE": 0.1, "ωB97M-V": -0.25}, {"member": "SiCl₂(g) + H* → SiHCl₂*", "r²SCAN+rVV10": -0.32, "CCSD(T) on a cluster": -0.27, "HSE06-D3(BJ)": -0.52, "rev-vdW-DF2": -0.31, "RPBE": 0.16, "ωB97M-V": -0.31}, {"member": "SiHCl(g) + H* → SiH₂Cl*", "r²SCAN+rVV10": -0.47, "CCSD(T) on a cluster": -0.32, "HSE06-D3(BJ)": -0.63, "rev-vdW-DF2": -0.43, "RPBE": 0.01, "ωB97M-V": -0.36}], "agreement": {"margin": 0.03, "all methods but CCSD(T) on a cluster and RPBE": {"on_each_member's_sign": {"agree": 3, "disagree": 0}, "on_each_pair's_order": {"agree": 3, "disagree": 0}}, "all methods": {"on_each_member's_sign": {"agree": 0, "disagree": 2, "too_close_to_tell": 1}, "on_each_pair's_order": {"agree": 2, "disagree": 1}}, "HSE06-D3(BJ) against r²SCAN+rVV10": {"on_each_member's_sign": {"agree": 3, "disagree": 0}, "on_each_pair's_order": {"agree": 3, "disagree": 0}, "mean_difference": -0.183, "mean_absolute_difference_as_percent_of_the_mean_size": 53.9, "mean_absolute_difference_in_changes_between_members_as_percent_of_their_mean_size": 16.7}, "rev-vdW-DF2 against r²SCAN+rVV10": {"on_each_member's_sign": {"agree": 3, "disagree": 0}, "on_each_pair's_order": {"agree": 3, "disagree": 0}, "mean_difference": 0.0167, "mean_absolute_difference_as_percent_of_the_mean_size": 4.9, "mean_absolute_difference_in_changes_between_members_as_percent_of_their_mean_size": 16.7}, "ωB97M-V against r²SCAN+rVV10": {"on_each_member's_sign": {"agree": 3, "disagree": 0}, "on_each_pair's_order": {"agree": 3, "disagree": 0}, "mean_difference": 0.0333, "mean_absolute_difference_as_percent_of_the_mean_size": 13.7, "mean_absolute_difference_in_changes_between_members_as_percent_of_their_mean_size": 54.2}, "CCSD(T) on a cluster against r²SCAN+rVV10": {"on_each_member's_sign": {"agree": 3, "disagree": 0}, "on_each_pair's_order": {"agree": 2, "disagree": 0, "too_close_to_tell": 1}, "mean_difference": 0.0633, "mean_absolute_difference_as_percent_of_the_mean_size": 20.6, "mean_absolute_difference_in_changes_between_members_as_percent_of_their_mean_size": 66.7}, "RPBE against r²SCAN+rVV10": {"on_each_member's_sign": {"agree": 0, "disagree": 2, "too_close_to_tell": 1}, "on_each_pair's_order": {"agree": 2, "disagree": 1}, "mean_difference": 0.43, "mean_absolute_difference_as_percent_of_the_mean_size": 126.5, "mean_absolute_difference_in_changes_between_members_as_percent_of_their_mean_size": 62.5}}}, {"quantity": "the reaction energy, in eV", "methods_and_checks": ["Plane-wave PAW DFT on slabs in the DFT code, with no zero-point terms. A learned potential proposed the structures, r²SCAN+rVV10 converged them, and any other method is a single point on those. This sort of step hasn't been checked against measurements. Where 17 of our saddles' energies from the gas were set against experiments, mostly for small molecules on silicon and metals, r²SCAN+rVV10 was off by 0.38 eV on average (70% of their mean size), and too low in 16. On the same structures the error was 0.30 eV (55%) in rev-vdW-DF2, 0.28 eV (51%) in RPBE. RPBE has no dispersion term, so can put a state that dispersion binds, as it does a large adsorbed molecule, far too high. The methods' agreement is therefore also counted without it. A value “on a cluster” is a hybrid's on the slab, corrected to the named method on a cluster that is cut from it, and so isn't independent of that hybrid's."], "members": [{"member": "AlCH₃(g) + H* → AlH(CH₃)*", "r²SCAN+rVV10": -1.43, "CCSD(T) on a cluster": -1.28, "HSE06-D3(BJ)": -1.49, "rev-vdW-DF2": -1.21, "RPBE": -0.8, "ωB97M-V": -1.21}, {"member": "SiCl₂(g) + H* → SiHCl₂*", "r²SCAN+rVV10": -1.33, "CCSD(T) on a cluster": -1.27, "HSE06-D3(BJ)": -1.56, "rev-vdW-DF2": -1.07, "RPBE": -0.41, "ωB97M-V": -1.14}, {"member": "SiHCl(g) + H* → SiH₂Cl*", "r²SCAN+rVV10": -2.05, "CCSD(T) on a cluster": -1.91, "HSE06-D3(BJ)": -2.21, "rev-vdW-DF2": -1.79, "RPBE": -1.26, "ωB97M-V": -1.82}, {"member": "SiH₂(g) + H* → SiH₃*", "note": "Its own record lists a doubt.", "r²SCAN+rVV10": -2.65, "HSE06-D3(BJ)": -2.76, "rev-vdW-DF2": -2.43, "RPBE": -2.01, "ωB97M-V": -2.4}], "agreement": {"margin": 0.03, "all methods but CCSD(T) on a cluster and RPBE": {"on_each_member's_sign": {"agree": 4, "disagree": 0}, "on_each_pair's_order": {"agree": 5, "disagree": 1}}, "all methods": {"on_each_member's_sign": {"agree": 4, "disagree": 0}, "on_each_pair's_order": {"agree": 5, "disagree": 1}}, "HSE06-D3(BJ) against r²SCAN+rVV10": {"on_each_member's_sign": {"agree": 4, "disagree": 0}, "on_each_pair's_order": {"agree": 5, "disagree": 1}, "mean_difference": -0.14, "mean_absolute_difference_as_percent_of_the_mean_size": 7.5, "mean_absolute_difference_in_changes_between_members_as_percent_of_their_mean_size": 12.2}, "rev-vdW-DF2 against r²SCAN+rVV10": {"on_each_member's_sign": {"agree": 4, "disagree": 0}, "on_each_pair's_order": {"agree": 6, "disagree": 0}, "mean_difference": 0.24, "mean_absolute_difference_as_percent_of_the_mean_size": 12.9, "mean_absolute_difference_in_changes_between_members_as_percent_of_their_mean_size": 3.5}, "ωB97M-V against r²SCAN+rVV10": {"on_each_member's_sign": {"agree": 4, "disagree": 0}, "on_each_pair's_order": {"agree": 6, "disagree": 0}, "mean_difference": 0.222, "mean_absolute_difference_as_percent_of_the_mean_size": 11.9, "mean_absolute_difference_in_changes_between_members_as_percent_of_their_mean_size": 4.1}, "RPBE against r²SCAN+rVV10": {"on_each_member's_sign": {"agree": 4, "disagree": 0}, "on_each_pair's_order": {"agree": 6, "disagree": 0}, "mean_difference": 0.745, "mean_absolute_difference_as_percent_of_the_mean_size": 39.9, "mean_absolute_difference_in_changes_between_members_as_percent_of_their_mean_size": 22.3}, "CCSD(T) on a cluster against r²SCAN+rVV10": {"on_each_member's_sign": {"agree": 3, "disagree": 0}, "on_each_pair's_order": {"agree": 2, "disagree": 0, "too_close_to_tell": 1}, "mean_difference": 0.117, "mean_absolute_difference_as_percent_of_the_mean_size": 7.3, "mean_absolute_difference_in_changes_between_members_as_percent_of_their_mean_size": 12.5}}}]}